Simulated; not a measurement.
{"formula": "SrGa2O4", "space_group": "P2_1", "property": "point defect", "of": {"defect": "Sr vacancy", "site": ["Sr", "2a", 0.2459, 0.008, 0.49]}, "method": {"name": "r²SCAN supercell at one k-point, searched from several starting structures in PBEsol, corrected for its size, and set against HSE06's band edges", "program": "VASP 6.6.1, with our DFT code for the band edges and the permittivity, and pydefect 0.10.1 for the correction"}, "notes": ["Only the nearest neighbours are listed, so longer bonds may be left out.", "The remaining notes are on the crystal's structure and ground state.", "The gap in r²SCAN is typically 20 to 30% too narrow, by our tests."], "caution": "Some of these results are doubtful; see the notes after them.", "values": {"stable_charges": null, "transition_levels": null, "formation_energy_with_fermi_level_at_valence_band_top_eV": null, "formation_energy_with_fermi_level_in_mid_gap_eV": null}, "structure": {"cell": {"a": 5.316, "b": 8.984, "c": 8.496, "beta": 93.77}, "sites": [["Sr", "2a", 0.1964, 0, 0.0361], ["Sr", "2a", 0.2459, 0.008, 0.49], ["Ga", "2a", 0.1927, 0.6756, 0.3242], ["Ga", "2a", 0.2239, 0.6726, 0.7159], ["Ga", "2a", 0.2694, 0.3449, 0.2024], ["Ga", "2a", 0.2942, 0.333, 0.8094], ["O", "2a", 0.0627, 0.7931, 0.852], ["O", "2a", 0.0894, 0.4841, 0.7298], ["O", "2a", 0.0961, 0.7361, 0.5201], ["O", "2a", 0.1165, 0.1568, 0.7898], ["O", "2a", 0.3419, 0.4925, 0.3469], ["O", "2a", 0.3694, 0.4075, 0.0103], ["O", "2a", 0.3944, 0.8293, 0.2699], ["O", "2a", 0.4293, 0.1685, 0.2643]], "relaxed_in": "r²SCAN", "starting_structure": "a guess, made by putting other elements into another crystal's structure, and relaxing or resizing it with learned potentials"}, "ground_state": {"method": "r²SCAN", "program": "our DFT code", "energy_above_hull_meV_per_atom": 7, "magnetic_order": "none"}, "notes_on_the_results": {"notes": ["Charges from +4 to −2 were calculated, in a supercell of 56 atoms whose images lie 9.7 Å apart. There, at one mean-value k-point, away from Γ, VASP relaxed 50 defect structures with PBEsol, and then, with r²SCAN, the best at each charge that the defect held. A relaxation stops, often at its first step in the second functional, once it is predicted to gain under 4 meV more in the first or 8 meV in the second, and that gain is counted. One that runs out of steps may have up to 50 meV left. The size correction (after Kumagai and Oba) uses a static permittivity of 7.8 to 11.1 by axis. Of two sites it is on the one that is lowest at a charge of −2, by 0.11 eV in PBEsol. Its other charges were started only there, and on another site its levels may differ.", "The band edges are HSE06's, by our DFT code, 4.8 eV apart. Aligned by the mean electrostatic potential, HSE06's valence-band top lies 0.77 eV below r²SCAN's, and its conduction-band bottom 0.34 eV above r²SCAN's, whose gap is 3.70 eV with the supercell's settings. Unless it is said below, a deep level stays put while those edges move, so its depth changes by that edge's shift.", "The defect's levels aren't settled, since at a charge of +2 and +1 the whole cell rearranged. Started from the same rearrangement, the perfect supercell gains nothing that matters in PBEsol, so the rearrangement is the defect's own, and reaches too far for this cell.", "The study goes on without counting those runs of the defect, so none of the numbers below is settled. As the Fermi level rises through the gap, the defect's charge goes from +1 to −1, then −2. (+1/−1) isn't settled: at a charge of 0, a further hole may well be held like the one before it, but this method can't show by how much. The charge of +1 may not be stable at all, since the state at a charge of 0 may lie lower. (−1/−2) lies 2.12 eV above the valence-band top and 2.69 eV below the conduction-band bottom: its hole traps itself on a single O (one with 2 Ga and 1 Sr neighbours). That comes from the closed shell's own orbital, counted from the band edge, which avoids the self-interaction that spreads such a carrier. This level moves with that edge, so HSE06's shift is no part of its depth.", "At a charge of −2, its 7 nearest O (at first 2.50 to 3.00 Å away) move by 0.1 to 0.3 Å outwards. At a charge of +1, with one unpaired electron and 66% of the atoms' spin on one O, one O atom nearby moves 1.7 Å towards the site, and then has 1 O at 1.34 Å. At a charge of −1 the defect has the trapped hole. 64% of its orbital is on one O, with 24% on another O nearby. The first O's 2 bonds to Ga, of 1.82 Å, lengthen by 0.07 Å, and its bond to Sr, of 2.50 Å, lengthens by 0.08 Å. The O moves 0.19 Å relative to those neighbours.", "Formation energy, not settled: 2.98 eV with the Fermi level in mid-gap (4.20 eV at the valence-band top and −1.83 eV at the conduction-band bottom), under the conditions of growth that favour the defect most, with a chemical potential, counted from the element at 0 K, of −5.60 eV for Sr, in equilibrium with O₂ gas at 1000 K and 1 bar and solid SrGa₁₂O₁₉ from the Materials Project. Under the conditions that favour it least, it costs 2.76 eV more. Where the energy is below zero, the defect would form until it had moved the Fermi level.", "At a charge of −1 the defect can capture an electron from the conduction-band bottom, which frees 2.69 eV. Its luminescence isn't settled, since its levels aren't, so these numbers are only for information. The atoms then move, by 3.4 amu^½ Å in mass-weighted distance, and give 1.24 eV to phonons, so the emission peaks at 1.45 eV. Of that relaxation, 0.41 eV is the correction for the cell's size, mostly for the ions' polarisation beyond it. The motion and its forces are only those within the cell. By the forces that set off that motion, the phonons' mean energy is 52 meV, and so the Huang–Rhys factor is 24. That makes the band 0.60 eV wide at half its height in the cold, and 0.68 eV at 300 K. The two states' parabolas cross 0.42 eV up, which is the classical barrier to capture without light. Any error in HSE06's gap passes into these energies.", "At a charge of +4, +2, +1 and 0 at least one starting structure didn't settle, or rearranged the whole cell, and is left out. At a charge of 0 or above, the vacancy's holes can bond the anions around it in many ways. So further starting structures brought those anions together, or moved one towards the empty site. The most promising new structures, if any, were also relaxed in r²SCAN, and count where it finds them clearly lower. A still lower one isn't ruled out.", "These further numbers aren't settled. States at a charge of +2 and +1 aren't counted, since the whole cell rearranged. If they are counted, then by r²SCAN's own states, at +3, +2, +1, 0, −1 and −2, without the trapped one, (+2/+1) lies 0.24 eV above the valence-band top, the metastable (0/−1) lies 1.24 eV above the valence-band top and (+1/−2) lies 1.31 eV above the valence-band top. A carrier in a wide orbital is counted from its band edge there, and moves with it from r²SCAN to HSE06. The energy of so spread a hole depends on the cell. At its one k-point, the perfect crystal's highest filled level lies 0.07 eV below the valence-band top.", "The remaining notes are on the crystal's structure and ground state.", "The crystal lies 7 meV per atom above another structure of this formula, one from the Materials Project in space group P2_1/c."], "on_the_method": {"known_error": "This sort of defect wasn't checked systematically, but donors' levels deeper than 0.1 eV were 0.4 eV from measured ones on average, and anion vacancies' 0.6 eV; formation energies were 0.5 eV off for Schottky and Frenkel pairs, nearly all in halides, and a like calculation of neutral oxygen vacancies was 0.8 eV off."}}, "run_times": {"this_property": ["Our DFT code, r²SCAN single point (28 atoms, 24 k-points): 35 s on 4 vCPUs (Intel Xeon).", "Our DFT code, HSE06 single point (28 atoms, 16 k-points): 3.2 min on 16 vCPUs (Intel Xeon).", "Our DFT code, r²SCAN single point with band energies (28 atoms, 54 k-points, bands at 4 k-points): 11 s on 16 vCPUs (AMD EPYC).", "Our DFT code, r²SCAN DFPT Γ-point phonons, permittivity and Born charges with their ground state (28 atoms, 24 k-points, further k-points of its own for the field's response): 6.7 min on 16 vCPUs (Intel Xeon).", "pydefect, finite-size charge corrections, 50 runs: 2 to 3 s each on 4 vCPUs, summing to 1.9 min.", "Its runs, timed or not, include those on the perfect crystal, and any on an element, but not those behind its hull of competing phases."]}}